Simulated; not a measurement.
{"formula": "BaAu2SiSe3S", "space_group": "P1", "property": "piezoelectric response", "method": {"name": "r²SCAN+rVV10, from the Berry phases and stresses of strained cells, the Born charges and the vibrations at Γ, at 0 K, with the response to a field in r²SCAN", "program": "dft", "known_error": "In our tests of r²SCAN on three crystals like wurtzite, d₃₃ was 2 to 20% from the measured one, and a soft crystal's coefficients, or those whose electrons' and atoms' parts largely cancel, can be much further off."}, "notes": ["The coefficients are the independent ones of one domain, in Voigt's notation, with x along a and y in the plane of a and b. e is for a held strain, and d for a free crystal. Both change sign in the inverted crystal.", "The values leave out spin–orbit coupling."], "caution": "Some of these results are doubtful; see the notes after them.", "values": {"largest_longitudinal_e_C_per_m2": 0.29, "largest_longitudinal_d_pC_per_N": null, "largest_shear_d_pC_per_N": null, "size_of_hydrostatic_d_pC_per_N": 4.8, "largest_longitudinal_g_mV_m_per_N": 112, "largest_thickness_coupling_k2_percent": 1.2, "largest_shear_thickness_coupling_k2_percent": null, "largest_clamped_film_e31f_C_per_m2": 0.4, "largest_harvesting_figure_GPa": 1.2, "e_C_per_m2": {"e11": -0.1, "e12": 0.13, "e13": -0.26, "e14": 0.08, "e15": 0.02, "e16": -0.08, "e21": -0.01, "e22": -0.07, "e23": -0.09, "e24": 0.07, "e25": 0.04, "e26": -0.17, "e31": -0.03, "e32": 0.03, "e33": 0.07, "e34": -0.02, "e35": 0.06, "e36": 0.09}, "d_pC_per_N": null}, "structure": {"cell": {"a": 6.518, "b": 6.527, "c": 6.517, "alpha": 74.21, "beta": 60.23, "gamma": 60.78}, "sites": [["Ba", "1a", 0, 0, 0], ["Au", "1a", 0.1731, 0.3166, 0.3244], ["Au", "1a", 0.8344, 0.6671, 0.6837], ["Si", "1a", 0.4877, 0.5002, 0.5113], ["Se", "1a", 0.4648, 0.5118, 0.1677], ["Se", "1a", 0.5375, 0.8301, 0.4942], ["Se", "1a", 0.8411, 0.1634, 0.5232], ["S", "1a", 0.1521, 0.4924, 0.8264]], "relaxed_in": "r²SCAN+rVV10", "starting_structure": "a calculated one from the Open Quantum Materials Database"}, "ground_state": {"method": "r²SCAN+rVV10", "program": "dft", "energy_above_hull_meV_per_atom": 46, "magnetic_order": "none"}, "notes_on_the_results": {"notes": ["Elastic constants, with the atoms free and no field: C₁₁ = 85.1, C₁₂ = 28.5, C₁₃ = 28.5, C₂₂ = 39.7, C₂₃ = 29.2, C₃₃ = 39.7, C₄₄ = 8.2, C₅₅ = 16.0 and C₆₆ = 15.5 GPa, among others.", "The longitudinal e is largest in size along (x, y, z) = (−0.56, −0.65, 0.52), at +0.29 C/m². Of that, +0.04 comes from the electrons with the atoms held, and +0.25 from the atoms' shifts.", "A plate's most nearly longitudinal thickness vibration has a coupling k² of up to 1.2%, with the plate's normal along (x, y, z) = (−0.30, −0.80, 0.53). Along it, the static permittivity with the cell held is 14.8, and the stiffness against stretching is 41 GPa. A shear thickness vibration's k² is too unsure to count as a result, since a small error in the forces would change it by more than a quarter.", "In a film that its substrate holds in the plane, the transverse coefficient e₃₁,f, which is the charge on its faces for a stretch in the plane, is up to 0.40 C/m² in size, with the film's normal along (x, y, z) = (−0.46, −0.68, 0.57). With that normal, e₃₁,f is −0.40 C/m² for a stretch along (x, y, z) = (0.71, −0.67, −0.22), against +0.01 for one across that. Of the −0.40, −0.01 comes from the electrons with the atoms held, and −0.39 from the atoms' shifts, which follow the vibration at 29 cm⁻¹ (55% Ba, 21% Au and 20% Se, by kinetic energy). The harvesting figure e₃₁,f²/ε is up to 1.2 GPa, with the normal along (x, y, z) = (−0.45, −0.67, 0.58), where the film's relative permittivity is 15.3.", "The strain coefficients d are too unsure to count one by one, since together they would change by more than a quarter with C₁₁, C₂₂, … C₆₆ each 1 GPa stiffer and the vibrations stiffer by their likely error. Most of that change comes from the vibrations, the lowest of which is at 29 cm⁻¹. So stiffened, the largest longitudinal d would be 11.0 pC/N and the largest shear coefficient would be 24.0 pC/N. A plate's largest voltage coefficient g is less sensitive, and is 112 mV m/N in size, with the field along (x, y, z) = (−0.36, −0.47, 0.81). The hydrostatic coefficient, which is the polarisation that an equal pressure on all sides gives, is less sensitive, and is 4.8 pC/N in size.", "Those oversensitive figures came out as follows: the shear k² 3.2%, the largest longitudinal d 15.1 pC/N and the largest shear coefficient 42.8 pC/N.", "The remaining notes are on the crystal's structure and ground state.", "At its size, the gap in r²SCAN+rVV10 is typically 20 to 40% too narrow, by our tests, and can be under half the real one."]}, "run_times": {"this_property": ["r²SCAN+rVV10 finite-difference Γ-point phonons with their ground state (8 atoms, 5×5×5 k-mesh): 3.8 min on 16 vCPUs (AMD EPYC).", "r²SCAN DFPT permittivity and Born charges with their ground state (8 atoms, 5×5×5 k-mesh, further k-points of its own for the field's response): 67 s on 16 vCPUs (AMD EPYC).", "r²SCAN+rVV10 single point with Berry-phase polarisation, 10 runs (8 atoms, 5×5×5 k-mesh): 31 to 44 s each on 4 vCPUs (AMD EPYC), summing to 6.7 min.", "r²SCAN+rVV10 single point with Berry-phase polarisation, 3 runs (8 atoms, 5×5×5 k-mesh): 11 to 12 s each on 16 vCPUs (AMD EPYC), summing to 35 s.", "Together these used 1.9 vCPU-hours."]}}